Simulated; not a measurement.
{"formula": "PbZrF6", "space_group": "Cmme", "property": "elastic stiffness", "method": {"name": "r²SCAN, from the stresses under small strains with the atoms relaxed, at 0 K", "program": "dft", "known_error": "In our tests of r²SCAN on semiconductors and insulators without moments, the bulk modulus was typically 6% from the measured one (167 crystals), and the shear modulus 4%, mostly too high (57)."}, "notes": ["The values leave out spin–orbit coupling.", "The remaining notes are on the crystal's structure and ground state.", "The gap of a halide in r²SCAN is typically 25 to 35% too narrow, by our tests.", "With spin–orbit coupling a gap in r²SCAN is usually too narrow, so it needn't be nearer the real one than the gap without."], "caution": "Some of these results are doubtful; see the notes after them.", "structure": {"cell": {"a": 7.542, "b": 11.221, "c": 5.334}, "sites": [["Pb", "4g", 0, 0.25, 0.4686], ["Zr", "4a", 0.25, 0, 0], ["F", "8m", 0, 0.0701, 0.1616], ["F", "16o", 0.1871, 0.1281, 0.7441]], "relaxed_in": "r²SCAN", "starting_structure": "a calculated one from the Materials Project"}, "values": {"bulk_modulus_GPa": null, "shear_modulus_GPa": null, "young_modulus_GPa": null, "poisson_ratio": null, "elastically_stable": null, "elastic_constants_GPa": null, "density_g_per_cm3": 6.07}, "measured": ["Measured: density 5.9 g/cm³."], "ground_state": {"method": "r²SCAN", "program": "dft", "energy_above_hull_meV_per_atom": 0, "magnetic_order": "none"}, "notes_on_the_results": {"notes": ["A strain of about 1% moves atoms by up to 0.22 Å, too far for the stresses to be taken as linear in it, so there are no reliable elastic constants. The crystal is very soft along that motion, or unstable. Atoms of the site F2, counting that element's sites in the structure's order, move furthest, one of them roughly along [012], under the strain ε₁ = −1%, ε₄ = −1.5% (x along a and y in the plane of a and b).", "A linear fit to the stresses all the same gives, in GPa, C₁₁ = 172, C₁₂ = 45.6, C₁₃ = 22.8, C₂₂ = 137, C₂₃ = 86.6, C₃₃ = 84.5, C₄₄ = 53.0, C₅₅ = 16.1, C₆₆ = 7.5 (atoms relaxed under strains of about 1%, x along a and y in the plane of a and b). Hill's mean of those gives a bulk modulus of 71.6 GPa and a shear modulus of 23.2 GPa. These numbers may be far off, and don't count as results."]}, "run_times": {"this_property": ["r²SCAN relaxation in a fixed cell for the elastic constants, 6 runs (16 atoms, 90 k-points): from 13 s (4 steps) to 26 s (7 steps) on 16 vCPUs (AMD EPYC), summing to 98 s."]}}